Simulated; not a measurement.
{"series": "Guests put into the same voids of amorphous Ta₇₅Si₂₅, in which only the guest changes", "guest": "Pt", "host": "amorphous Ta₇₅Si₂₅", "what": "One extra Pt atom, put in turn into each cell's roomiest void and the roomiest that lies 4.5 Å or more from that, and the lowest way that was found out of the place in which it comes to rest. That can be the site of a host atom, which it has pushed away. These are single hops, often uphill or with neighbours moving too, and not a path across the film.", "method": "Plane-wave PAW DFT in our DFT code, in neutral cells at the host's own lattice, with a Gaussian smearing of 0.1 eV and no vibrational terms. r²SCAN relaxed the atoms to about 0.025 eV/Å, and ran climbing-image elastic bands to 0.06, at the one k-point (¼, ¼, ¼) and without the program's default test that a top has only one unstable direction. Its energies are single points with a search for lower electronic states, on a shifted 2×2×2 mesh, with a smooth cutoff centred on 570 eV, and are extrapolated to no smearing. PBEsol and RPBE have the same structures, scaled to the host's volume in that functional, with no relaxation or search of their own, so a very low barrier can come out negative. They start from r²SCAN's state, or for a foreign guest from V to Ni afresh, with a moment on it.", "search": "The learned potential PET-MAD-S 1.6 let the guest fall, up to six times, to any lower state that it found within 2 Å or behind a barrier under 0.3 eV. It then pulled it in up to 16 directions until it rested in a well 2 Å or more away, and relaxed up to six of those paths. r²SCAN ran up to four of the lowest. From r²SCAN's start, another learned potential then made bands to up to 32 points around the guest, and r²SCAN ran up to three of the lowest. Where r²SCAN met a lower start, both searches proposed again from there, for up to six rounds in all. r²SCAN's lowest band from the last start that moves the guest 1.8 Å or more is given, with any that ends in a well preferred. In 1 of the voids a like guest's result pointed to a much lower path or site, so its path, or its whole structure with this guest in its place, was tried too, with more rounds from any lower start. ", "definitions": "The solution energy is the cell's with the guest, less the host's and that of an atom of the guest's element. Where the host relaxed to a lower state once the guest was taken out, that state is the reference (host_settled_by_eV). The barrier is the path's top over its start, and the top over the element is the sum of those two. Any settling of the glass along the path counts in its top and end. An element's reference is its crystal, relaxed in each functional: face-centred cubic Pt. A rate is (kT/h) exp(−barrier/kT), with that prefactor assumed, for a guest that is already at the start. It ignores the hop back, and so is no rate of diffusion. Neighbours lie within 0.45 Å of the sum of the two covalent radii. Charges and volumes are Bader's, and are null where the program warned of unstable basins at or beside the guest, and for Be, whose charges proved erratic. Moments are Hirshfeld's, and in a host that is otherwise no magnet a small one on the cell alone may be an artefact. atoms_near lists those within 3.6 Å of the guest, by their x, y and z from it in Å. band is at the one k-point, and gives each image's distance of the guest from its start in Å, and its energy in eV. Of the other bands, an unfinished one was usually stopped as too high, so its top is no saddle, and one to no well ends under 0.05 eV below its top. band's_warnings are the program's own codes. estimated_change_at_a_relaxed_volume_eV comes from the pressures and the bulk modulus, and isn't included in any value.", "lab_check": "This missed its check. It rests on three loose measurements of Cu's activation energy, with a mark of 25% on average. The last probably includes the energy of solution, and our mean top over the element is 58% under it. We found no value that we could use for amorphous Ta–N, Ta–Si–N, Ti–Si–N, W–N or a carbide. In 32 scored cases in metallic glasses the same barrier was on average 53% off, and too low in all. So these single hops' barriers and rates shouldn't be taken for those of long-range diffusion. No solution energy was checked.", "known_errors": "Sites differ, so in nitrides and carbides a case's mean solution energy has a standard error of about 0.24 eV (34% of its typical size), and its mean barrier one of 0.23 eV (18%). In other hosts those are 0.16 eV (26%) and 0.18 eV (16%). A missed path leaves a barrier too high, and a missed site leaves a solution energy too high and usually its barrier too low. A settling of the glass that no run exposed counts as binding, and leaves a solution energy too low. The later rounds of the search lowered the first round's top by over 0.1 eV in 161 of 791 voids. In 5% of hops the motion across the top is chiefly the host's, so the barrier of the guest's own step may differ. In 15 cases, a search twice as hard from another seed moved 90 solution energies by a mean of 0.24 eV (31% of their mean size): 22 down and 14 up by over 0.1 eV, and at worst by 2.0. It moved 88 barriers by a mean of 0.29 eV (22% of their mean size): 22 down and 24 up by over 0.1 eV, and at worst by 2.5. It moved those 15 cases' mean barriers by a mean of 0.16 eV (12% of their mean size). Going from the one k-point to the mesh moved 1309 barriers of voids and vacancies by a mean of 0.05 eV (5% of their mean size), and a 3×3×3 mesh then moved 16 voids' barriers by a mean of 0.02 eV (1% of their mean size). VASP's r²SCAN, on the same structures, differed from 23 barriers by a mean of 0.005 eV (0.5% of their mean size). The test of a top's order left 13 voids' barriers unchanged, 12 of them in metallic glasses. Three more, in trial cells of nitrides, gave no comparison, as the repeat found a lower start. No larger cell was tried.", "the_host": {"cells": "3 periodic cells with no surface, chosen from four or five for a low energy and no strong Bragg peak, though so small a cell can be partly ordered or demixed. Learned potentials quenched them from the melt (NEP89, under 1 GPa, at about 4 and 60 K/ps). The learned PET-MAD-S 1.6 annealed each briefly and kept whichever of 770 or more local disturbances, swaps of unlike atoms among them, lowered it, and r²SCAN relaxed it to about zero stress. Such a glass can still settle further, and a deposited film can be more porous, less pure or crystalline.", "atoms_in_a_cell": {"Si": 25, "Ta": 75}, "in_r²SCAN_without_spin": {"density_g_cm3": 13.92, "one_cell's_rough_bulk_modulus_GPa": 210, "states_at_the_Fermi_level_per_eV_and_atom": 0.59, "mean_Bader_charges_e": {"Si": -1.31, "Ta": 0.44}}}, "over_the_voids": {"solution_energy_eV": {"count": 6, "mean": {"r²SCAN": -0.16, "PBEsol": -0.15, "RPBE": -0.16}, "r²SCAN's_range": [-0.56, 0.22], "r²SCAN's_standard_error": 0.11, "methods'_agreement_beyond_0.05_eV": {"on_each_member's_sign": {"agree": 4, "disagree": 0, "too_close_to_tell": 2}, "on_each_pair's_order": {"agree": 14, "disagree": 0, "too_close_to_tell": 1}}}, "barrier_eV": {"count": 6, "mean": {"r²SCAN": 1.17, "PBEsol": 1.14, "RPBE": 1.07}, "r²SCAN's_range": [0.27, 2.31], "r²SCAN's_standard_error": 0.28, "methods'_agreement_beyond_0.05_eV": {"on_each_member's_sign": {"agree": 6, "disagree": 0}, "on_each_pair's_order": {"agree": 15, "disagree": 0}}}, "top_over_the_element_eV": {"count": 6, "mean": {"r²SCAN": 1.01, "PBEsol": 0.99, "RPBE": 0.91}, "r²SCAN's_range": [0.49, 2.2], "r²SCAN's_standard_error": 0.26, "methods'_agreement_beyond_0.05_eV": {"on_each_member's_sign": {"agree": 6, "disagree": 0}, "on_each_pair's_order": {"agree": 13, "disagree": 0, "too_close_to_tell": 2}}}}, "voids": [{"cell": 1, "solution_energy_eV": {"r²SCAN": 0.22, "PBEsol": 0.14, "RPBE": 0.18}, "barrier_eV": {"r²SCAN": 0.27, "PBEsol": 0.38, "RPBE": 0.29}, "top_over_the_element_eV": {"r²SCAN": 0.49, "PBEsol": 0.52, "RPBE": 0.48}, "end_over_start_eV": {"r²SCAN": 0.18, "PBEsol": 0.29, "RPBE": 0.19}, "log10_of_the_hop's_rate_per_s": {"100 °C": {"r²SCAN": 9.2, "PBEsol": 7.7, "RPBE": 8.9, "spread": 1.5}, "400 °C": {"r²SCAN": 11.1, "PBEsol": 10.3, "RPBE": 11.0, "spread": 0.8}}, "in_r²SCAN": {"start's_distance_from_the_void_Å": 1.6, "at_the_start": {"neighbours": {"Si": {"count": 2, "shortest_Å": 2.54, "mean_Å": 2.62}, "Ta": {"count": 8, "shortest_Å": 2.47, "mean_Å": 2.77}}, "charge_e": -1.66, "volume_Å³": 20.4, "moment_μB": 0.0, "atoms_near": "Ta -1.37 -0.05 2.06; Si 0.00 2.28 1.12; Ta -0.10 -2.28 -1.17; Ta 1.60 1.73 -1.09; Si 1.51 -0.56 -2.16; Ta -1.00 0.22 -2.62; Ta -2.59 -1.06 -0.59; Ta 2.64 -1.18 0.20; Ta 0.94 -2.01 1.98; Ta 2.07 0.85 1.99; Ta -2.57 2.24 0.84"}, "host_atoms_displaced_over_1_Å_at_the_start": {}, "rise_in_the_cell's_pressure_on_insertion_GPa": 2.19, "estimated_change_at_a_relaxed_volume_eV": {"solution_energy": -0.12, "barrier": -0.02}, "at_the_top": {"neighbours": {"Si": {"count": 2, "shortest_Å": 2.36, "mean_Å": 2.49}, "Ta": {"count": 7, "shortest_Å": 2.46, "mean_Å": 2.71}}, "charge_e": -1.97, "volume_Å³": 20.8, "moment_μB": 0.0}, "moving_most_across_the_top": "the guest", "at_the_end": {"neighbours": {"Si": {"count": 1, "shortest_Å": 2.33, "mean_Å": 2.33}, "Ta": {"count": 10, "shortest_Å": 2.51, "mean_Å": 2.94}}, "charge_e": -1.95, "volume_Å³": 21.4, "moment_μB": 0.0}, "jump_Å": 2.02, "neighbours_left_behind": 5, "other_atoms_that_moved_over_1_Å": [], "band": [[0.0, 0.0], [0.3, 0.08], [0.8, 0.32], [1.1, 0.35], [1.4, 0.27], [1.6, 0.31], [1.7, 0.37], [2.0, 0.3]], "other_bands'_tops_eV": ["0.37", "0.55"], "proposed_paths_that_gave_no_band": 1, "moved_with_spin": false, "rise_in_the_cell's_pressure_from_start_to_top_GPa": 0.14}}, {"cell": 1, "solution_energy_eV": {"r²SCAN": -0.18, "PBEsol": -0.17, "RPBE": -0.23}, "barrier_eV": {"PBEsol": 1.41, "RPBE": 1.34}, "top_over_the_element_eV": {"PBEsol": 1.23, "RPBE": 1.11}, "end_over_start_eV": {"PBEsol": -0.02, "RPBE": 0.08}, "log10_of_the_hop's_rate_per_s": {"100 °C": {"r²SCAN": -6.5, "PBEsol": -6.1, "RPBE": -5.2, "spread": 1.3}, "400 °C": {"r²SCAN": 2.4, "PBEsol": 2.6, "RPBE": 3.1, "spread": 0.7}}, "in_r²SCAN": {"start's_distance_from_the_void_Å": 1.0, "at_the_start": {"neighbours": {"Si": {"count": 3, "shortest_Å": 2.3, "mean_Å": 2.5}, "Ta": {"count": 8, "shortest_Å": 2.56, "mean_Å": 2.89}}, "charge_e": -1.96, "volume_Å³": 20.8, "moment_μB": 0.0, "atoms_near": "Si 0.70 1.26 1.79; Si -0.29 -1.94 -1.58; Ta -1.61 -1.82 0.80; Ta 1.68 0.15 -2.01; Ta -0.43 2.62 -0.35; Si -2.62 0.55 -0.25; Ta 2.54 -0.84 0.69; Ta 0.44 -1.17 2.63; Ta -1.30 0.22 -2.71; Ta -1.97 0.85 2.23; Ta 2.40 2.48 0.13"}, "host_atoms_displaced_over_1_Å_at_the_start": {}, "rise_in_the_cell's_pressure_on_insertion_GPa": 2.08, "estimated_change_at_a_relaxed_volume_eV": {"solution_energy": -0.11, "barrier": -0.06}, "at_the_top": {"neighbours": {"Si": {"count": 2, "shortest_Å": 2.34, "mean_Å": 2.4}, "Ta": {"count": 6, "shortest_Å": 2.51, "mean_Å": 2.72}}, "charge_e": -1.84, "volume_Å³": 21.0, "moment_μB": 0.0, "atoms_near": "Si -1.42 -0.97 -1.59; Si -0.04 2.09 1.30; Ta 0.81 1.38 -1.94; Ta 2.24 0.32 1.16; Ta -2.35 -0.54 0.88; Ta 0.34 -2.66 -0.06; Ta -0.36 0.11 2.92; Ta 1.97 -1.19 -2.00; Si 2.78 -2.14 0.49"}, "moving_most_across_the_top": "the guest", "at_the_end": {"neighbours": {"Si": {"count": 1, "shortest_Å": 2.39, "mean_Å": 2.39}, "Ta": {"count": 9, "shortest_Å": 2.53, "mean_Å": 2.86}}, "charge_e": -1.75, "volume_Å³": 20.4, "moment_μB": 0.0}, "jump_Å": 2.29, "neighbours_left_behind": 6, "other_atoms_that_moved_over_1_Å": ["Ta 1.0"], "band": [[0.0, 0.0], [0.1, 0.15], [0.3, 0.51], [0.9, 1.09], [1.3, 1.52], [1.9, 0.71], [2.2, 0.3], [2.3, 0.18]], "other_bands'_tops_eV": ["1.55", "1.55", "1.87 (unfinished)", "2.62 (unfinished)", "3.14 (unfinished)"], "moved_with_spin": false, "rise_in_the_cell's_pressure_from_start_to_top_GPa": 0.47}}, {"cell": 2, "solution_energy_eV": {"r²SCAN": -0.31, "PBEsol": -0.3, "RPBE": -0.32}, "barrier_eV": {"r²SCAN": 1.05, "PBEsol": 1.02, "RPBE": 0.96}, "top_over_the_element_eV": {"r²SCAN": 0.74, "PBEsol": 0.71, "RPBE": 0.64}, "end_over_start_eV": {"r²SCAN": 0.12, "PBEsol": 0.21, "RPBE": 0.18}, "log10_of_the_hop's_rate_per_s": {"100 °C": {"r²SCAN": -1.3, "PBEsol": -0.8, "RPBE": -0.1, "spread": 1.2}, "400 °C": {"r²SCAN": 5.3, "PBEsol": 5.5, "RPBE": 6.0, "spread": 0.7}}, "host_settled_by_eV": {"r²SCAN": 0.09}, "in_r²SCAN": {"start's_distance_from_the_void_Å": 0.6, "at_the_start": {"neighbours": {"Si": {"count": 3, "shortest_Å": 2.32, "mean_Å": 2.42}, "Ta": {"count": 6, "shortest_Å": 2.55, "mean_Å": 2.82}}, "charge_e": -1.86, "volume_Å³": 20.5, "moment_μB": 0.0, "atoms_near": "Si 1.80 0.12 -1.47; Si -2.37 0.49 0.40; Si 0.69 2.10 1.16; Ta -1.30 -2.19 -0.11; Ta -1.00 1.90 -1.52; Ta 2.24 -0.04 1.53; Ta -1.07 -0.19 2.65; Si 0.60 -2.18 1.86; Ta 1.67 -2.51 -0.61; Ta -0.03 -1.37 -2.78; Ta 1.79 2.79 -1.16"}, "host_atoms_displaced_over_1_Å_at_the_start": {}, "rise_in_the_cell's_pressure_on_insertion_GPa": 1.95, "estimated_change_at_a_relaxed_volume_eV": {"solution_energy": -0.1, "barrier": -0.02}, "at_the_top": {"neighbours": {"Si": {"count": 3, "shortest_Å": 2.41, "mean_Å": 2.51}, "Ta": {"count": 8, "shortest_Å": 2.53, "mean_Å": 2.95}}, "charge_e": -1.81, "volume_Å³": 21.2, "moment_μB": 0.0, "atoms_near": "Si 0.57 2.33 -0.16; Si 0.98 -1.19 -1.91; Ta 1.92 -1.42 0.84; Si -2.58 -0.61 -0.32; Ta -1.29 0.46 -2.30; Ta -1.92 1.68 0.83; Ta -1.39 -1.35 1.94; Ta 1.50 1.42 -2.24; Ta 0.46 0.70 2.97; Ta -1.31 -3.01 -0.88; Ta 2.84 1.68 0.83"}, "moving_most_across_the_top": "Si, 2.4 Å from the guest", "at_the_end": {"neighbours": {"Si": {"count": 2, "shortest_Å": 2.5, "mean_Å": 2.61}, "Ta": {"count": 9, "shortest_Å": 2.59, "mean_Å": 2.93}}, "charge_e": -1.61, "volume_Å³": 21.4, "moment_μB": 0.0}, "jump_Å": 2.2, "neighbours_left_behind": 4, "other_atoms_that_moved_over_1_Å": ["Si 2.5"], "band": [[0.0, 0.0], [0.4, 0.31], [0.9, 0.72], [1.1, 0.85], [1.4, 1.01], [1.8, 0.7], [2.1, 0.28], [2.2, 0.05]], "other_bands'_tops_eV": ["1.01", "2.03 (unfinished)", "2.07 (unfinished)"], "moved_with_spin": false, "rise_in_the_cell's_pressure_from_start_to_top_GPa": 0.14}}, {"cell": 2, "took_the_site_of_a_host_atom": "Si", "solution_energy_eV": {"r²SCAN": -0.11, "PBEsol": -0.02, "RPBE": -0.09}, "barrier_eV": {"r²SCAN": 2.31, "PBEsol": 2.11, "RPBE": 2.0}, "top_over_the_element_eV": {"r²SCAN": 2.2, "PBEsol": 2.1, "RPBE": 1.9}, "end_over_start_eV": {"r²SCAN": 2.1, "PBEsol": 1.97, "RPBE": 1.83}, "log10_of_the_hop's_rate_per_s": {"100 °C": {"r²SCAN": -18.3, "PBEsol": -15.6, "RPBE": -14.1, "spread": 4.2}, "400 °C": {"r²SCAN": -4.2, "PBEsol": -2.7, "RPBE": -1.8, "spread": 2.4}}, "in_r²SCAN": {"start's_distance_from_the_void_Å": 1.7, "at_the_start": {"neighbours": {"Ta": {"count": 9, "shortest_Å": 2.52, "mean_Å": 2.79}}, "charge_e": -1.82, "volume_Å³": 21.9, "moment_μB": 0.0, "atoms_near": "Ta 2.01 0.40 -1.48; Ta -0.88 -1.91 1.57; Ta -2.21 -0.98 -1.17; Ta -1.90 1.74 0.90; Ta 1.23 2.21 1.24; Ta 2.25 -1.53 0.75; Ta 0.14 2.62 -1.28; Ta 0.20 -2.81 -0.93; Ta 0.29 0.31 2.99; Si -2.38 1.67 -1.66; Si -3.20 -0.52 1.33; Si 0.86 -1.27 -3.21"}, "host_atoms_displaced_over_1_Å_at_the_start": {"Si": 3}, "rise_in_the_cell's_pressure_on_insertion_GPa": 2.1, "estimated_change_at_a_relaxed_volume_eV": {"solution_energy": -0.12, "barrier": -0.05}, "at_the_top": {"neighbours": {"Si": {"count": 1, "shortest_Å": 2.35, "mean_Å": 2.35}, "Ta": {"count": 8, "shortest_Å": 2.5, "mean_Å": 2.81}}, "charge_e": -1.93, "volume_Å³": 21.4, "moment_μB": 0.0, "atoms_near": "Si 0.11 1.30 1.96; Ta 2.47 -0.09 -0.39; Ta -2.26 0.31 -1.20; Ta -1.56 -0.97 1.85; Ta 0.32 2.65 -0.50; Ta 0.46 -2.78 -0.13; Ta 0.94 0.69 -2.62; Ta 1.46 -0.93 2.42; Si -2.13 -2.22 -0.35; Ta -2.35 1.91 1.53"}, "moving_most_across_the_top": "the guest", "at_the_end": {"neighbours": {"Si": {"count": 1, "shortest_Å": 2.3, "mean_Å": 2.3}, "Ta": {"count": 9, "shortest_Å": 2.49, "mean_Å": 2.83}}, "charge_e": -2.12, "volume_Å³": 21.6, "moment_μB": 0.0}, "jump_Å": 2.83, "neighbours_left_behind": 4, "other_atoms_that_moved_over_1_Å": ["Ta 1.4", "Ta 1.2", "Ta 1.1", "Ta 1.1"], "band": [[0.0, 0.0], [0.3, 0.37], [0.7, 1.2], [1.2, 1.48], [1.5, 1.39], [1.5, 1.29], [1.6, 1.31], [1.7, 1.37], [2.0, 1.62], [2.6, 2.27], [2.8, 2.07]], "other_bands'_tops_eV": ["2.46", "3.08 (unfinished)", "3.17 (unfinished)", "3.39 (unfinished)"], "proposed_paths_that_gave_no_band": 1, "moved_with_spin": false, "rise_in_the_cell's_pressure_from_start_to_top_GPa": 0.41}}, {"cell": 3, "solution_energy_eV": {"r²SCAN": -0.04, "PBEsol": 0.02, "RPBE": 0.06}, "barrier_eV": {"r²SCAN": 0.73, "PBEsol": 0.73, "RPBE": 0.71}, "top_over_the_element_eV": {"r²SCAN": 0.7, "PBEsol": 0.74, "RPBE": 0.77}, "end_over_start_eV": {"r²SCAN": -0.98, "PBEsol": -0.94, "RPBE": -0.98}, "log10_of_the_hop's_rate_per_s": {"100 °C": {"r²SCAN": 3.0, "PBEsol": 3.1, "RPBE": 3.2, "spread": 0.2}, "400 °C": {"r²SCAN": 7.7, "PBEsol": 7.7, "RPBE": 7.8, "spread": 0.1}}, "in_r²SCAN": {"start's_distance_from_the_void_Å": 1.0, "at_the_start": {"neighbours": {"Ta": {"count": 9, "shortest_Å": 2.47, "mean_Å": 2.77}}, "charge_e": -1.99, "volume_Å³": 21.8, "moment_μB": 0.0, "atoms_near": "Ta 1.45 -1.99 0.18; Ta -2.34 -0.99 -0.07; Ta 1.02 2.36 0.51; Ta 1.09 0.11 2.42; Ta -1.14 1.78 -1.67; Ta -1.69 1.47 1.63; Ta -0.40 -0.97 -2.61; Ta 2.07 0.47 -2.07; Si 3.03 0.45 0.41; Ta -0.87 -2.65 1.98"}, "host_atoms_displaced_over_1_Å_at_the_start": {"Ta": 1}, "rise_in_the_cell's_pressure_on_insertion_GPa": 2.09, "estimated_change_at_a_relaxed_volume_eV": {"solution_energy": -0.11, "barrier": -0.04}, "at_the_top": {"neighbours": {"Ta": {"count": 8, "shortest_Å": 2.45, "mean_Å": 2.8}}, "charge_e": -1.73, "volume_Å³": 23.2, "moment_μB": 0.0, "atoms_near": "Ta -1.57 -1.88 -0.18; Ta -0.32 1.52 -2.08; Ta 1.79 1.95 0.19; Ta 1.83 -1.93 -0.27; Ta -1.21 2.24 0.81; Ta 1.72 -0.25 2.08; Si -1.99 -0.54 -2.41; Ta 0.34 -1.15 -2.99; Ta -3.18 0.98 -0.62"}, "moving_most_across_the_top": "the guest", "at_the_end": {"neighbours": {"Ta": {"count": 10, "shortest_Å": 2.52, "mean_Å": 2.84}}, "charge_e": -1.89, "volume_Å³": 21.6, "moment_μB": 0.0}, "jump_Å": 2.4, "neighbours_left_behind": 3, "other_atoms_that_moved_over_1_Å": [], "band": [[0.0, 0.0], [0.1, 0.54], [0.3, 0.68], [0.8], [1.4, 0.3], [2.0, -0.76], [2.2, -0.7], [2.5, -0.8], [2.5, -0.84], [2.5, -0.93], [2.4, -1.03]], "other_bands'_tops_eV": ["0.95", "0.95", "1.11", "1.37", "2.01 (unfinished)"], "moved_with_spin": false, "rise_in_the_cell's_pressure_from_start_to_top_GPa": 0.34}}, {"cell": 3, "solution_energy_eV": {"r²SCAN": -0.56, "PBEsol": -0.55, "RPBE": -0.53}, "barrier_eV": {"r²SCAN": 1.24, "PBEsol": 1.17, "RPBE": 1.11}, "top_over_the_element_eV": {"r²SCAN": 0.68, "PBEsol": 0.62, "RPBE": 0.58}, "end_over_start_eV": {"r²SCAN": -0.5, "PBEsol": -0.45, "RPBE": -0.47}, "log10_of_the_hop's_rate_per_s": {"100 °C": {"r²SCAN": -3.8, "PBEsol": -3.0, "RPBE": -2.1, "spread": 1.7}, "400 °C": {"r²SCAN": 3.9, "PBEsol": 4.4, "RPBE": 4.8, "spread": 0.9}}, "in_r²SCAN": {"start's_distance_from_the_void_Å": 0.9, "at_the_start": {"neighbours": {"Si": {"count": 2, "shortest_Å": 2.36, "mean_Å": 2.38}, "Ta": {"count": 8, "shortest_Å": 2.59, "mean_Å": 2.77}}, "charge_e": -2.19, "volume_Å³": 21.1, "moment_μB": 0.0, "atoms_near": "Si 2.06 -0.76 0.87; Si 0.11 0.59 -2.33; Ta -0.24 -2.19 1.36; Ta 1.21 1.98 1.16; Ta -1.45 2.12 -0.60; Ta -1.85 -1.07 -1.80; Ta 1.14 -2.08 -1.49; Ta -2.69 -0.62 0.87; Ta -0.96 0.90 2.58; Ta 2.57 0.47 -1.42"}, "host_atoms_displaced_over_1_Å_at_the_start": {"Ta": 1}, "rise_in_the_cell's_pressure_on_insertion_GPa": 2.08, "estimated_change_at_a_relaxed_volume_eV": {"solution_energy": -0.11, "barrier": -0.01}, "at_the_top": {"neighbours": {"Si": {"count": 1, "shortest_Å": 2.5, "mean_Å": 2.5}, "Ta": {"count": 9, "shortest_Å": 2.54, "mean_Å": 2.89}}, "charge_e": -1.69, "volume_Å³": 21.4, "moment_μB": 0.0, "atoms_near": "Si 1.03 -0.85 -2.11; Ta -1.85 -1.57 -0.76; Ta -1.55 1.82 0.99; Ta 1.06 0.51 2.39; Ta 2.67 0.04 -0.20; Ta 0.10 2.48 -1.30; Ta 1.01 -2.70 -0.31; Ta -2.04 0.76 -2.23; Ta -0.08 -2.27 2.41; Si 2.35 -1.66 1.71; Si 0.76 3.05 1.15; Ta -2.55 -0.85 2.11"}, "moving_most_across_the_top": "Si, 2.5 Å from the guest", "at_the_end": {"neighbours": {"Si": {"count": 1, "shortest_Å": 2.47, "mean_Å": 2.47}, "Ta": {"count": 9, "shortest_Å": 2.6, "mean_Å": 2.76}}, "charge_e": -1.98, "volume_Å³": 21.3, "moment_μB": 0.0}, "jump_Å": 2.29, "neighbours_left_behind": 4, "other_atoms_that_moved_over_1_Å": ["Si 2.6", "Ta 1.3"], "band": [[0.0, 0.0], [0.1, 0.11], [0.2, 0.42], [0.3, 0.81], [0.5, 1.05], [0.8, 0.97], [1.1, 1.14], [1.4, 1.31], [1.8, 0.93], [2.2, -0.13], [2.3, -0.55]], "other_bands'_tops_eV": ["1.90 (unfinished)", "2.16 (unfinished)", "2.17 (unfinished)", "2.67 (unfinished)"], "moved_with_spin": false, "rise_in_the_cell's_pressure_from_start_to_top_GPa": 0.11}}], "run_times": ["a search for paths on the learned potential PET-MAD-S 1.6 (101 atoms): 2,288 s on 16 vCPUs (Intel Xeon).", "r²SCAN relaxations and elastic bands in our DFT code, for a guest in a void, 16 runs (101 atoms): 42 to 153 s each on one H100.", "searches for saddles and their ends with a learned potential, and not DFT, 7 runs (101 atoms): 44 to 121 s each on one shared H100.", "searches for lower electronic states, and single points in r²SCAN, PBEsol and RPBE, in our DFT code, 7 runs (100 to 101 atoms): 56 to 174 s each on one H100.", "a search for paths on the learned potential PET-MAD-S 1.6, 2 runs (101 atoms): 1,382 to 2,344 s each on 4 vCPUs (AMD EPYC).", "r²SCAN relaxation of an element's crystal in our DFT code (1 atoms): 10 s on 8 vCPUs (AMD EPYC).", "PBEsol relaxation of an element's crystal in our DFT code (1 atoms): 7 s on 8 vCPUs (AMD EPYC).", "RPBE relaxation of an element's crystal in our DFT code (1 atoms): 7 s on 8 vCPUs (AMD EPYC).", "searches for lower electronic states, and single points in r²SCAN, PBEsol and RPBE, in our DFT code, 3 runs (100 atoms): 1,861 to 2,040 s each on 16 vCPUs (AMD EPYC)."]}